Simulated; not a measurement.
{"formula": "Ca2Au4Zn3Sn", "space_group": "P-4m2", "property": "orbital make-up of the electronic states", "method": {"name": "r²SCAN, with Löwdin's projections of the states", "program": "our DFT code", "known_error": "In our tests on 61 crystals, our DFT code and VASP agreed within 0.05 eV on a centre and 1 point on a share nine times in ten, but another choice of orbitals often changes a share by 10 to 60% of itself, and typically moves a centre by 0.1 eV, or by 0.3 for an early metal's d and 0.7 for a metal's p."}, "notes": ["Our DFT code projects the states on free atoms' orbitals, made orthogonal by Löwdin's method, and our own script averages over energy, so counts and shares are approximate.", "A shell's centre is the mean energy of the middle 80% of its filled states, over all its element's atoms, and its marks are the means around their 10% and 90% points. Its count includes its share of the bonds, so a formally empty shell has one too.", "In our tests against measurement (in arXiv:1505.05245 and arXiv:2007.11150), r²SCAN put the d states of Zn and Cd 1.6 to 3.2 eV too high.", "Energies are from the Fermi level, and states are counted down to −12 eV, or −17 for Zn 3d, Sn 5s and Sn 5p. A shell may have gaps between its marks, so its centre is a mean and needn't be a level. Weight in a distant band can pull a mark far out, and the centre too.", "Densities of states are of both spins, and are converged to about 5%, except beside narrow peaks and in dips. Those at the Fermi level are averaged over about 0.1 eV, so beside a steep edge they take in its tail.", "The empty d shell of Ca is projected on for the shares, and not for the counts.", "The d shell of Ca is wide enough to take in part of the neighbours' states, so its weight at the Fermi level can be too high.", "These states are calculated without spin–orbit coupling, which would split Au 5d and Sn 5p."], "caution": "Some of these results are doubtful; see the notes after them.", "structure": {"cell": {"a": 4.359, "c": 11.009}, "sites": [["Ca", "2g", 0, 0.5, 0.2425], ["Au", "1a", 0, 0, 0], ["Au", "1b", 0.5, 0.5, 0], ["Au", "2g", 0, 0.5, 0.6492], ["Zn", "1c", 0.5, 0.5, 0.5], ["Zn", "2g", 0, 0.5, 0.8746], ["Sn", "1d", 0, 0, 0.5]], "relaxed_in": "r²SCAN", "starting_structure": "a calculated one from the Alexandria database"}, "values": {"filled_shells": {"Au 5d": {"electrons_per_atom": 9.8, "centre_eV": -4.93, "lower_mark_eV": -6.5, "upper_mark_eV": -3.8}, "Zn 3d": {"electrons_per_atom": 10.0, "centre_eV": -7.57, "lower_mark_eV": -7.8, "upper_mark_eV": -6.6}, "Sn 5s": {"electrons_per_atom": 1.7, "centre_eV": -7.54, "lower_mark_eV": -9.9, "upper_mark_eV": -2.3}, "Sn 5p": {"electrons_per_atom": 3.5, "centre_eV": -3.16, "lower_mark_eV": -6.8, "upper_mark_eV": -0.5}}, "states_at_the_fermi_level_per_eV_per_atom": 0.41, "mean_states_per_eV_per_atom_in_ranges_from_the_fermi_level": {"−1.5 to 0 eV": 0.36, "−0.3 to 0 eV": 0.36, "0 to 0.3 eV": 0.39, "0 to 1.5 eV": 0.38}, "shares_at_the_fermi_level_percent": {"Ca 3d": 24, "Sn 5p": 13, "Au 5d": 6, "Sn 5s": 1, "Zn 3d": 1, "the rest": 55}, "states_at_the_fermi_level_per_eV_per_atom_of_its_element": {"Ca 3d": 0.5, "Au 5d": 0.067, "Zn 3d": 0.007, "Sn 5s": 0.035, "Sn 5p": 0.54}}, "ground_state": {"method": "r²SCAN", "program": "our DFT code", "energy_above_hull_meV_per_atom": 49, "magnetic_order": "none"}, "notes_on_the_results": {"notes": ["Within 1.5 eV of the Fermi level the density of states, per eV and atom and averaged over about 0.1 eV, is highest (0.41) at the Fermi level. Within 1.5 eV of the Fermi level it is lowest (0.34) at −1.30 eV.", "The rest of the states lies in shells that aren't named, such as most elements' outer s, or in no orbital, as between the atoms. At the Fermi level it is so large that the named shells are a poor description. Most metals' empty p shells aren't projected on, so their neighbours' counts and shares take in part of that weight."]}, "run_times": {"this_property": ["Our DFT code, r²SCAN single point with density of states, 2 runs (10 atoms, 256 k-points, 1,350-point k-mesh for the density of states): 32 to 34 s each on 16 vCPUs (AMD EPYC).", "Of these, the runs added for the analysis of the shells (methods run: r²SCAN) used 8.5 vCPU-minutes.", "Of these, the runs added for the analysis of the Fermi level (methods run: r²SCAN) used 9.1 vCPU-minutes.", "A calculation may also rest on runs that weren't added for it."]}}